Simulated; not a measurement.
{"formula": "Ba3Pt7B2", "space_group": "R-3m", "property": "relaxed structure and formation energy", "method": {"name": "r²SCAN", "program": "our DFT code", "known_error": "On alloys and other crystals with few anions or none in our tests, it missed measured formation enthalpies by 0.05 eV per atom and volumes by 1.5% on average. Its competing phases and elements may have used any of our builds. Put on one zero, their energies agreed within 0.13 meV per atom in nine of ten, but about one magnetic run in fifty ended in another state."}, "notes": ["A learned potential took the relaxation's first steps, and DFT finished it. No distortion of lower symmetry was looked for, except any that an order of spins or orbitals brings, so the crystal may be unstable against one.", "The values with spin–orbit coupling rest on a further run, with no atom moved. All the others leave it out. In our tests on six compounds, our DFT code and VASP differed by 0.01 eV per atom on average in the coupling's effect on the formation energy.", "The hull is built from a list of measured and predicted phases of these elements, in the same method. Most of those were relaxed by a learned potential and then loosely by DFT, which in a few left the potential's cell as it was.", "In our tests the cohesive energies of 22 transition metals missed by 0.4 eV per atom on average, and a compound carries its elements' errors in proportion.", "The states at the Fermi level are averaged over about 0.1 eV.", "A label such as Ba1 counts that element's sites, in the structure's order.", "The formation energy is relative to bcc Ba, fcc Pt and α-rhombohedral B.", "Our list of phases has no other structure of this formula, so none was compared."], "structure": {"cell": {"a": 5.702, "c": 23.686}, "sites": [["Ba", "3a", 0, 0, 0], ["Ba", "6c", 0, 0, 0.1437], ["Pt", "3b", 0, 0, 0.5], ["Pt", "18h", 0.1643, 0.8357, 0.3963], ["B", "6c", 0, 0, 0.3296]], "relaxed_in": "r²SCAN", "before_relaxation": {"source": "a calculated one, made by putting other elements into a structure from the Materials Project or the Crystallography Open Database and relaxing it with the learned potential PET-OMat", "space_group": "R-3m", "cell": {"a": 5.76, "c": 23.854}, "sites": [["Ba", "3a", 0, 0, 0], ["Ba", "6c", 0, 0, 0.1444], ["Pt", "3b", 0, 0, 0.5], ["Pt", "18h", 0.1636, 0.8364, 0.3959], ["B", "6c", 0, 0, 0.329]]}}, "values": {"formation_energy_eV_per_atom": -0.759, "energy_above_hull_meV_per_atom": 0, "cohesive_energy_eV_per_atom": 5.61, "band_gap_eV": 0.0, "states_at_fermi_level_per_eV_per_atom": 0.21, "unenhanced_sommerfeld_coefficient_mJ_per_K2_per_mol_of_atoms": 0.49, "density_g_per_cm3": 13.44, "volume_Å3_per_atom": 18.53, "magnetic_order": "none", "formation_energy_with_spin_orbit_eV_per_atom": -0.72, "band_gap_with_spin_orbit_eV": 0.0, "states_at_fermi_level_with_spin_orbit_per_eV_per_atom": 0.22, "dimensions_of_bonding": 3, "is_polar": false, "nearest_neighbours_Å": {"Pt–B": 2.18, "Pt–Pt": 2.81, "Ba–Pt": 3.22}, "neighbours": {"Ba1": "12 Pt at 3.22 Å, 6 B at 3.29 Å and 2 Ba at 3.40 Å", "Ba2": "12 Pt (3 at 3.34 and 9 at 3.43 Å) and 4 Ba (1 at 3.40 and 3 at 3.47 Å)", "Pt1": "6 Pt at 2.94 Å and 6 Ba at 3.34 Å [icosahedron]", "Pt2": "2 B at 2.18 and 2.26 Å (96° apart), 6 Pt at 2.81 to 2.98 Å and 5 Ba (2 at 3.22 and 3 at 3.43 Å)", "B": "6 Pt (3 at 2.18 and 3 at 2.26 Å) and 3 Ba at 3.29 Å"}, "lowest_mixture_of_other_formulas": [{"formula": "BaPt2B", "space_group": "Ima2", "share_of_atoms": 0.5, "formation_energy_eV_per_atom": -0.746, "structure_is_by_analogy": true}, {"formula": "BaPt2", "space_group": "Fd-3m", "share_of_atoms": 0.25, "formation_energy_eV_per_atom": -0.863, "structure_is_from": "the Materials Project"}, {"formula": "BaPt4B", "space_group": "Pnma", "share_of_atoms": 0.25, "formation_energy_eV_per_atom": -0.655, "structure_is_by_analogy": true}], "energy_above_that_mixture_meV_per_atom": -7}, "notes_on_the_results": {"notes": ["The relaxed crystal is itself among the listed phases, one from OQMD.", "No lower state came from starting with parallel spins.", "Its electrons could fill whole bands, but these overlap the next by at least 0.86 eV."]}, "run_times": {"relaxation_and_ground_state": ["The learned potential PET-MAD, first guess at the structure, which DFT may not use (12 atoms): 12 s on 4 vCPUs (AMD EPYC).", "Our DFT code, r²SCAN single point, 5 runs (12 atoms): from 11 s (49 k-points, spin-polarised) to 23 s (500 k-points) on 4 vCPUs (AMD EPYC), summing to 86 s.", "Our DFT code, r²SCAN relaxation (12 atoms, 196 k-points, 5 steps): 8 s on 16 vCPUs (AMD EPYC).", "Our DFT code, r²SCAN single point with band energies (12 atoms, 196 k-points, bands at 151 k-points): 11 s on 16 vCPUs (AMD EPYC).", "Our DFT code, r²SCAN single point with density of states (12 atoms, 108 k-points, 864-point k-mesh for the density of states): 9 s on 16 vCPUs (AMD EPYC).", "Our DFT code, r²SCAN+SOC single point with density of states (12 atoms, 108 k-points, 864-point k-mesh for the density of states): 22 s on 16 vCPUs (AMD EPYC).", "Together these used 20 vCPU-minutes."]}}